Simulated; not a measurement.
{"formula": "Ba3Al3As5", "space_group": "R-3c", "property": "self-trapping of a carrier as a small polaron", "of": {"carrier": "electron"}, "method": {"name": "r²SCAN+rVV10 supercell at one k-point, searched from several distortions in PBEsol, with the carrier's self-interaction avoided by taking its energy from an orbital of the distorted, neutral cell and its forces from a run with a twentieth of it", "program": "VASP 6.6.1, with our DFT code for the permittivities", "known_error": "In 34 cases in oxides and halides, of which only three were free holes, it agreed with measurement on whether a carrier traps itself."}, "notes": ["A starting distortion around a single atom was calculated for Ba and Al, and for no other element. A lower state may have been missed, since the starting structures covered two of the three sites of Ba.", "Only a few of the crystal's bonds and sites were distorted, so a trap elsewhere isn't ruled out.", "The remaining notes are on the crystal's structure and ground state.", "The gap in r²SCAN+rVV10 is typically 20 to 30% too narrow, by our tests."], "structure": {"cell": {"a": 14.969, "c": 29.713}, "sites": [["Ba", "6a", 0, 0, 0.25], ["Ba", "12c", 0, 0, 0.1017], ["Ba", "36f", 0.0243, 0.472, 0.3272], ["Al", "18e", 0.271, 0, 0.25], ["Al", "36f", 0.0315, 0.4767, 0.0489], ["As", "18e", 0.6306, 0, 0.25], ["As", "36f", 0.0393, 0.2237, 0.9313], ["As", "36f", 0.0633, 0.1988, 0.3117]], "relaxed_in": "r²SCAN+rVV10", "starting_structure": "a measured one from the Crystallography Open Database"}, "values": {"trapping_energy_eV": 0.0}, "ground_state": {"method": "r²SCAN+rVV10", "program": "our DFT code", "energy_above_hull_meV_per_atom": 0, "magnetic_order": "none"}, "notes_on_the_results": {"notes": ["The supercell has 66 atoms, and its images lie 13.1 Å apart. In that cell, at one mean-value k-point, away from Γ, VASP relaxed four starting distortions with PBEsol, in which none bound the electron, and then the likeliest of them with r²SCAN+rVV10. In r²SCAN+rVV10, at that k-point, the undistorted cell's lowest empty orbital is 57% on Ba, 24% on As and 19% on Al, counting only what lies within spheres about the atoms, which would miss much of it if it is s-like.", "No self-trapped electron was found. From the likeliest starting structure it spread too far to count as localised in both functionals, even when the forces that it exerts on the atoms were artificially increased. So the trapping energy is given as 0. A large polaron, wider than the cell, isn't ruled out."]}, "run_times": {"this_property": ["Our DFT code, r²SCAN single point, 2 runs (66 atoms): 17 s (9 k-points) and 25 s (3×3×3 k-mesh) on 16 vCPUs (AMD EPYC).", "Our DFT code, r²SCAN single point with band energies, 2 runs (66 atoms, 9 k-points): 66 s (bands at 21 k-points) and 75 s (bands at 25 k-points) on 16 vCPUs (AMD EPYC).", "Our DFT code, r²SCAN DFPT Γ-point phonons, permittivity and Born charges with their ground state (66 atoms, 2×2×2 k-mesh, further k-points of its own for the field's response): 7.6 min on 16 vCPUs (AMD EPYC)."]}}